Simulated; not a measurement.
{"formula": "Ba6RhAg3", "space_group": "P2_1/c", "property": "magnetic ground state among collinear orders", "method": {"name": "r²SCAN", "program": "dft", "known_error": "On metals with no moment on V to Ni or in an f shell in our tests, it told rightly whether a magnet has a net moment or is an antiferromagnet in 4 of 7, gave moments to 7 of 18 that have no magnetic order, and made weak magnets' moments several times too large. Its competing phases and elements may have used any of our builds. Put on one zero, their energies agreed within 0.13 meV per atom in nine of ten, but about one magnetic run in fifty ended in another state."}, "notes": ["This is the lowest state found from two collinear starts."], "caution": "Some of these results are doubtful; see the notes after them.", "values": {"magnetic_order": "ferromagnetic", "kind_of_order_is_decided_in_this_method": false, "net_moment_μB_per_formula_unit": 0.44, "magnetisation_T": 0.012, "spin_polarisation_at_fermi_level_percent": -2}, "structure": {"cell": {"a": 8.014, "b": 8.856, "c": 13.939, "beta": 122.34}, "sites": [["Ba", "4e", 0.0947, 0.0454, 0.2391], ["Ba", "4e", 0.2299, 0.6976, 0.0708], ["Ba", "4e", 0.3735, 0.1688, 0.0619], ["Rh", "2a", 0, 0, 0], ["Ag", "2d", 0.5, 0, 0.5], ["Ag", "4e", 0.3081, 0.1094, 0.7592]], "relaxed_in": "r²SCAN", "starting_structure": "a calculated one from the Alexandria database"}, "ground_state": {"method": "r²SCAN", "program": "dft", "energy_above_hull_meV_per_atom": 42}, "notes_on_the_results": {"notes": ["The polarisation is averaged over about 0.1 eV, and is negative since it favours the minority spin.", "The magnetic order is undecided, since no order with opposed spins was tried. The values are for parallel spins. The moment lies between the atoms. DFT often gives a metal weak moments that the real one lacks, so this one's may not be real."]}}